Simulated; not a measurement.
{"formula": "PtCu3", "space_group": "Pm-3m", "property": "Bader charges", "method": {"name": "r²SCAN, with Bader's analysis of the density", "program": "our DFT code", "known_error": "In our tests on over 100 crystals, our DFT code's and VASP's mean charges of an element differed by 0.01 e in the median, and by about 0.3 e at most, in perchlorates, where our DFT code's match a calculation with all the electrons."}, "notes": ["A Bader charge is not an oxidation state: in a salt it's usually smaller, and in an alloy it also counts how the atoms share the space.", "Our own script averages the atoms' charges, and gives any maximum of the density on a bond between two like atoms of a non-metal or metalloid to those atoms.", "Electrons between the atoms, as in an electride, count as an atom's unless the density has a maximum there.", "The values leave out spin–orbit coupling."], "values": {"mean_charges_e": {"Pt": -0.69, "Cu": 0.23}, "mean_basin_volumes_Å3": {"Pt": 17.7, "Cu": 10.8}}, "structure": {"cell": {"a": 3.684}, "sites": [["Pt", "1a", 0, 0, 0], ["Cu", "3c", 0, 0.5, 0.5]], "relaxed_in": "r²SCAN", "starting_structure": "a calculated one from the Materials Project"}, "ground_state": {"method": "r²SCAN", "program": "our DFT code", "energy_above_hull_meV_per_atom": 0, "magnetic_order": "none"}, "run_times": {"this_property": ["Our DFT code, r²SCAN single point with Bader charges (4 atoms, 4,394 k-points): 10 s on 4 vCPUs (AMD EPYC)."]}}